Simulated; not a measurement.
{"material": "amorphous SiO₂/largely crystalline HfO₂ with an oxide layer of 75% Sc and 25% C", "family": "dipole layers between amorphous silica and largely crystalline hafnia", "design": {"dopant": "Sc", "codopant": "C", "share": 25}, "added_cations_1e14_per_cm2": {"C": 1.81, "Sc": 5.44}, "method": "Learned potentials made this structure. NEP89 quenched the two films, and PET-MAD relaxed them, and then, with every mass set to 25 u, melted the middle of the stack at 5000 K, held it at 3200 K for 4.5 ps, cooled it to 1400 K in 9 ps and then to 100 K, and relaxed it. r²SCAN at 500 eV (PAW, Γ point, dipole correction) then relaxed it for up to 12 steps, towards 0.12 eV/Å. Atoms tagged 0 stayed where the potentials put them, and those tagged 2 moved as one body. The undoped stacks' and crystalline oxides' values were calculated beforehand in the DFT code, with the same PAW files. A threshold shift is the vacuum step of a blank, which is the same stack with a layer of HfO₂, less this stack's. In trials with C alone, no chain of bonds joined the silica to the hafnia in 12 of 16 cells. The shift of such a cell is that of two separate faces with the oxide between them, and not of a bonded gate stack. About half of the carbon was free CO₂.", "check_against_measurements": "This method missed its check: for six elements, differences between mean shifts were 0.32 V off, where 0.25 was allowed and predicting no change gives 0.44. That supports a large change's direction, and not its size. The other quantities are unchecked. No measured shift was compared for C. Measured with Sc alone, in other stacks: −0.05 V for a whole film of its oxide, with fixed charge taken out (Adachi et al., ECS Transactions 11(4), 157, 2007).", "limits": "There is no silicon channel, gate metal or fixed charge, and the layer was put at the interface by hand. The potentials have no explicit long-range electrostatics. PET-MAD's energies favour large dipoles more than r²SCAN's do, so it probably exaggerates differences between layers. The slab's free faces can set its gap. The melt's height is fixed by an assumed volume for each oxide, which the added thickness mostly repeats.", "note": "This is one small glass. Its step scatters from glass to glass by 0.6 to 1.2 V, depending on the layer, so only the mean of many is a prediction. A state's shares are as the DFT code divides it among the atoms, and another division would give other shares.", "zero_of_the_shifts": "The blank only adds HfO₂ to HfO₂, which should shift nothing, yet its vacuum step lies 0.26 ± 0.05 V from that of the stack with no layer, for an unknown cause. So the zero of these shifts is unsure by about that much, and those from the blank were mostly more negative than the measured ones. This layer's mean shift is negative from the blank and positive from the stack with no layer, so the calculation doesn't show which way it moves a threshold.", "threshold_shift_of_all_cells_V": {"mean": -0.112, "standard_error": 0.085, "cells": 128, "mean_from_the_stack_with_no_layer": 0.152}, "r2SCAN": {"vacuum_step_hafnia_less_silica_eV": -1.589, "slab_gap_eV": 4.19, "highest_filled_state_shares": {"O": 0.95, "Si": 0.0, "Hf": 0.02, "C": 0.0, "Sc": 0.02}, "lowest_empty_state_shares": {"O": 0.39, "Si": 0.0, "Hf": 0.58, "C": 0.0, "Sc": 0.03}, "threshold_shift_V": 0.418, "largest_force_left_eV_per_angstrom": 0.409, "dopants": {"C": {"effective_coordination_number": 2.95, "oxygen_bond_angstrom": 1.276, "share_of_its_oxygens_on_Si": 0.17, "share_of_its_oxygens_on_Hf": 0.67}, "Sc": {"effective_coordination_number": 5.34, "oxygen_bond_angstrom": 2.104, "share_of_its_oxygens_on_Si": 0.12, "share_of_its_oxygens_on_Hf": 0.88}}, "Si_O_Si_bridges": 45, "oxygens_on_one_Si": 6, "O_O_bonds": 0}, "structure_from_the_learned_potentials": {"cell_angstrom": [10.5, 10.5, 29.0], "elements": "O O O O O Si Si O O O O O O O Si O O Si O O O Si Si Si Si O O Si O O O Si O Si O O O O O O O Si O O O Si O Si O O Si Si O O Si O Si O O Si Si O O O Si O Si O O Si O Si Hf Hf Hf Hf Hf O O O O Hf O O Hf O Hf Hf Hf O O O O Hf O Hf O O O O O O O O O O O O O O O Hf Hf O Hf O Hf O O O Hf O Hf O O O O Hf O Hf O Hf Hf Hf O O O O O O O O O Hf O O O O C O O O Sc O O C Sc Sc Sc O Sc Sc O O O", "tags": "111011110011111000011110100010110000011011011000010000010010110001100001212121212122212122111222111222212211211212212212111122111111212212212211111111111111111111111", "positions_angstrom": [[3.866, 8.335, 13.444], [2.71, 8.21, 10.913], [2.152, 4.789, 10.228], [6.349, 4.383, 5.89], [6.957, 8.981, 9.417], [3.617, 7.49, 12.094], [2.001, 4.742, 11.834], [5.001, 6.893, 11.5], [3.03, 7.819, 6.242], [0.044, 4.913, 8.62], [10.361, 0.447, 9.829], [6.996, 5.018, 11.583], [7.838, 10.286, 11.587], [2.8, 6.105, 12.476], [2.799, 1.344, 10.896], [4.617, 9.996, 6.411], [5.6, 1.878, 5.896], [1.66, 4.864, 8.677], [2.139, 3.711, 7.644], [0.732, 4.837, 12.78], [7.496, 7.619, 11.603], [6.632, 3.438, 11.577], [2.516, 9.091, 9.548], [7.954, 4.515, 6.154], [6.481, 6.459, 11.056], [3.749, 8.804, 8.591], [10.024, 2.492, 7.576], [2.183, 3.877, 6.024], [6.441, 2.921, 10.063], [4.959, 3.397, 7.97], [1.447, 2.288, 10.78], [8.378, 1.026, 12.486], [3.728, 3.622, 5.594], [8.817, 10.15, 6.29], [9.662, 0.844, 5.559], [1.021, 2.878, 5.428], [1.15, 9.013, 8.589], [5.339, 3.282, 12.491], [6.49, 6.43, 9.429], [2.187, 6.271, 8.082], [9.918, 1.358, 12.163], [4.184, 3.235, 13.572], [5.723, 0.973, 8.369], [9.426, 8.602, 10.145], [2.567, 0.138, 9.876], [6.803, 7.678, 8.441], [1.872, 5.429, 5.615], [10.202, 9.527, 9.073], [5.679, 7.827, 7.272], [3.005, 0.75, 12.354], [5.149, 3.364, 6.342], [10.038, 2.383, 5.948], [9.385, 9.998, 7.792], [8.171, 4.303, 7.77], [5.798, 0.552, 6.787], [4.007, 2.172, 10.175], [9.48, 3.697, 8.518], [8.848, 3.365, 5.408], [7.673, 2.443, 12.279], [4.233, 8.568, 7.077], [7.933, 8.912, 10.731], [9.468, 2.972, 9.994], [7.244, 10.468, 6.407], [8.555, 5.945, 5.638], [9.135, 7.288, 6.357], [2.834, 3.586, 12.704], [5.246, 2.327, 9.152], [8.223, 7.359, 7.716], [0.26, 7.228, 6.535], [1.817, 6.752, 6.57], [8.934, 8.699, 5.556], [10.414, 1.798, 10.666], [0.707, 1.477, 23.156], [2.087, 5.231, 14.477], [3.302, 3.227, 22.071], [10.331, 8.447, 19.389], [8.55, 6.727, 22.048], [3.428, 3.251, 19.954], [2.185, 4.976, 21.775], [8.959, 8.676, 17.846], [7.43, 4.978, 21.763], [2.019, 3.365, 17.687], [4.672, 3.231, 23.544], [7.114, 10.222, 23.581], [5.966, 1.476, 23.167], [8.592, 10.31, 19.927], [3.302, 6.729, 22.068], [7.414, 3.291, 18.184], [8.548, 10.227, 22.047], [1.859, 3.225, 23.592], [8.544, 1.581, 18.002], [0.929, 6.714, 19.802], [0.616, 6.468, 15.013], [5.967, 4.977, 23.164], [9.917, 3.227, 23.523], [0.711, 4.975, 23.158], [0.868, 5.189, 17.787], [7.492, 10.321, 15.985], [1.39, 3.882, 15.755], [4.712, 1.483, 21.586], [4.712, 8.477, 21.584], [7.116, 6.727, 23.579], [1.857, 6.728, 23.584], [6.48, 8.498, 18.662], [7.431, 8.476, 21.76], [9.959, 1.48, 21.566], [5.851, 0.69, 18.164], [3.65, 8.244, 17.717], [9.96, 8.481, 21.568], [3.614, 2.018, 17.61], [4.446, 10.107, 15.577], [5.968, 8.475, 23.163], [4.777, 4.802, 19.525], [7.115, 3.228, 23.581], [0.711, 8.478, 23.155], [6.249, 5.381, 18.272], [3.3, 10.23, 22.067], [4.671, 10.23, 23.539], [8.99, 9.246, 14.686], [1.856, 10.228, 23.588], [4.016, 8.13, 15.64], [8.8, 6.679, 19.712], [4.516, 1.566, 19.414], [3.078, 6.333, 15.914], [9.918, 6.728, 23.522], [4.671, 6.729, 23.544], [8.771, 3.312, 19.957], [4.652, 8.529, 19.37], [8.049, 0.687, 14.07], [0.117, 8.318, 15.848], [5.954, 3.083, 19.57], [10.127, 5.017, 19.472], [8.548, 3.228, 22.048], [10.114, 1.451, 19.407], [2.184, 1.48, 21.773], [9.959, 4.976, 21.57], [3.758, 10.245, 19.92], [2.186, 8.481, 21.774], [4.71, 4.982, 21.585], [0.786, 3.184, 19.331], [9.915, 10.233, 23.521], [7.43, 1.477, 21.769], [0.642, 10.264, 19.501], [7.656, 10.175, 18.148], [6.186, 3.21, 16.575], [4.189, 4.498, 14.601], [0.903, 8.023, 17.638], [3.816, 6.699, 19.866], [8.197, 10.197, 14.944], [8.98, 6.782, 16.252], [0.768, 1.67, 17.415], [0.008, 10.397, 16.397], [2.285, 6.683, 18.185], [8.823, 4.683, 17.77], [1.669, 1.084, 15.481], [0.837, 0.844, 16.381], [7.744, 6.887, 17.825], [2.962, 0.044, 14.206], [5.011, 5.216, 16.341], [5.678, 7.018, 16.029], [10.069, 5.178, 16.187], [5.071, 1.419, 16.264], [1.94, 8.888, 15.133], [3.568, 4.828, 17.892], [4.175, 1.913, 14.479]]}, "structure_after_r2SCAN": {"cell_angstrom": [10.5, 10.5, 29.0], "elements": "O O O O O Si Si O O O O O O O Si O O Si O O O Si Si Si Si O O Si O O O Si O Si O O O O O O O Si O O O Si O Si O O Si Si O O Si O Si O O Si Si O O O Si O Si O O Si O Si Hf Hf Hf Hf Hf O O O O Hf O O Hf O Hf Hf Hf O O O O Hf O Hf O O O O O O O O O O O O O O O Hf Hf O Hf O Hf O O O Hf O Hf O O O O Hf O Hf O Hf Hf Hf O O O O O O O O O Hf O O O O C O O O Sc O O C Sc Sc Sc O Sc Sc O O O", "tags": "111011110011111000011110100010110000011011011000010000010010110001100001212121212122212122111222111222212211211212212212111122111111212212212211111111111111111111111", "positions_angstrom": [[3.737, 8.313, 13.426], [2.66, 8.286, 10.892], [2.148, 4.855, 10.185], [6.349, 4.383, 5.89], [6.944, 9.009, 9.382], [3.508, 7.52, 12.056], [2.06, 4.724, 11.764], [4.887, 6.897, 11.486], [3.03, 7.819, 6.242], [0.044, 4.913, 8.62], [10.353, 0.447, 9.829], [6.892, 5.109, 11.647], [7.787, 10.375, 11.544], [2.587, 6.198, 12.414], [2.737, 1.391, 10.826], [4.617, 9.996, 6.411], [5.6, 1.878, 5.896], [1.66, 4.864, 8.677], [2.139, 3.711, 7.644], [0.815, 4.608, 12.735], [7.389, 7.719, 11.608], [6.581, 3.519, 11.667], [2.509, 9.137, 9.518], [7.954, 4.515, 6.154], [6.398, 6.533, 11.072], [3.749, 8.804, 8.591], [10.024, 2.492, 7.576], [2.183, 3.877, 6.024], [6.3, 2.991, 10.168], [4.959, 3.397, 7.97], [1.393, 2.342, 10.701], [8.337, 1.132, 12.421], [3.728, 3.622, 5.594], [8.817, 10.15, 6.29], [9.662, 0.844, 5.559], [1.021, 2.878, 5.428], [1.15, 9.013, 8.589], [5.538, 3.295, 12.877], [6.461, 6.463, 9.451], [2.187, 6.271, 8.082], [9.916, 1.333, 12.16], [4.076, 3.447, 13.508], [5.723, 0.973, 8.369], [9.392, 8.631, 10.16], [2.538, 0.187, 9.794], [6.803, 7.678, 8.441], [1.872, 5.429, 5.615], [10.202, 9.527, 9.073], [5.679, 7.827, 7.272], [2.862, 0.781, 12.282], [5.149, 3.364, 6.342], [10.038, 2.383, 5.948], [9.385, 9.998, 7.792], [8.171, 4.303, 7.77], [5.798, 0.552, 6.787], [3.962, 2.162, 10.116], [9.48, 3.697, 8.518], [8.848, 3.365, 5.408], [7.801, 2.603, 12.145], [4.233, 8.568, 7.077], [7.892, 8.976, 10.713], [9.422, 2.961, 9.978], [7.244, 10.468, 6.407], [8.555, 5.945, 5.638], [9.135, 7.288, 6.357], [3.146, 3.635, 12.217], [5.226, 2.331, 9.154], [8.223, 7.359, 7.716], [0.26, 7.228, 6.535], [1.817, 6.752, 6.57], [8.934, 8.699, 5.556], [10.378, 1.804, 10.647], [0.147, 1.817, 22.982], [1.705, 5.524, 14.393], [2.742, 3.567, 21.897], [9.792, 8.738, 19.214], [7.99, 7.067, 21.874], [2.874, 3.584, 19.769], [1.626, 5.316, 21.602], [8.416, 8.977, 17.705], [6.87, 5.318, 21.589], [1.528, 3.665, 17.613], [4.113, 3.571, 23.371], [6.555, 10.561, 23.407], [5.407, 1.815, 22.993], [8.018, 10.673, 19.764], [2.743, 7.069, 21.894], [6.911, 3.631, 18.045], [7.988, 10.567, 21.873], [1.299, 3.565, 23.418], [8.001, 1.895, 17.818], [0.421, 7.049, 19.643], [0.198, 6.734, 14.789], [5.407, 5.317, 22.991], [9.357, 3.567, 23.349], [0.152, 5.314, 22.984], [0.384, 5.512, 17.668], [7.017, 10.543, 15.807], [0.978, 4.213, 15.68], [4.152, 1.823, 21.412], [4.152, 8.817, 21.41], [6.556, 7.067, 23.405], [1.298, 7.067, 23.411], [5.957, 8.807, 18.504], [6.872, 8.816, 21.586], [9.399, 1.82, 21.392], [5.307, 0.953, 18.043], [3.167, 8.553, 17.558], [9.4, 8.821, 21.394], [3.088, 2.304, 17.463], [3.994, 10.386, 15.477], [5.409, 8.814, 22.989], [4.27, 5.122, 19.369], [6.555, 3.568, 23.407], [0.151, 8.818, 22.982], [5.784, 5.651, 18.144], [2.74, 10.57, 21.894], [4.111, 10.57, 23.366], [8.523, 9.43, 14.551], [1.297, 10.568, 23.415], [3.685, 8.403, 15.496], [8.275, 7.0, 19.551], [3.977, 1.882, 19.262], [2.722, 6.636, 15.792], [9.358, 7.068, 23.348], [4.111, 7.069, 23.37], [8.208, 3.658, 19.782], [4.133, 8.872, 19.208], [7.808, 0.952, 13.987], [-0.288, 8.603, 15.639], [5.41, 3.385, 19.401], [9.588, 5.364, 19.304], [7.988, 3.568, 21.874], [9.562, 1.766, 19.234], [1.624, 1.819, 21.599], [9.4, 5.315, 21.396], [3.204, 10.572, 19.762], [1.626, 8.821, 21.601], [4.15, 5.322, 21.411], [0.226, 3.5, 19.196], [9.355, 10.573, 23.348], [6.871, 1.816, 21.596], [0.068, 10.581, 19.339], [7.134, 10.476, 17.986], [5.656, 3.51, 16.44], [3.821, 4.763, 14.436], [0.408, 8.34, 17.456], [3.302, 7.028, 19.693], [7.798, 10.418, 14.811], [8.61, 7.098, 16.103], [0.232, 1.986, 17.263], [-0.479, 10.687, 16.227], [1.806, 7.012, 18.026], [8.333, 4.984, 17.563], [1.131, 1.442, 15.319], [0.308, 1.168, 16.229], [7.17, 7.23, 17.522], [2.491, 0.395, 14.169], [4.578, 5.467, 16.225], [5.364, 7.285, 16.019], [9.639, 5.463, 16.047], [4.594, 1.702, 16.179], [1.556, 9.179, 14.931], [3.094, 5.122, 17.729], [3.708, 2.2, 14.439]]}, "run_times": ["melt and quench of 2 cells with the learned potential PET-MAD, 64 runs (165 atoms): 2,082 to 5,912 s each on 4 vCPUs (AMD EPYC, Intel Xeon).", "r²SCAN relaxation, 128 runs (165 atoms): 123 to 1,053 s each on 16 vCPUs (AMD EPYC, Intel Xeon).", "HSE06 single point, 4 runs (165 atoms): 531 to 640 s each on 16 vCPUs (AMD EPYC, Intel Xeon)."]}